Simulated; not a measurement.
{"formula": "ScPtAlSi", "space_group": "Cmc2_1", "property": "relaxed structure and formation energy", "method": {"name": "r²SCAN", "program": "dft", "known_error": "On alloys and other crystals with few anions or none in our tests, it missed measured formation enthalpies by 0.05 eV per atom and volumes by 1.5% on average. Its competing phases and elements may have used any of our builds. Put on one zero, their energies agreed within 0.13 meV per atom in nine of ten, but about one magnetic run in fifty ended in another state."}, "notes": ["A learned potential took the relaxation's first steps, and DFT finished it. No distortion of lower symmetry was looked for, except any that an order of spins or orbitals brings, so the crystal may be unstable against one.", "The values with spin–orbit coupling rest on a further run, with no atom moved. All the others leave it out.", "The hull is built from a list of measured and predicted phases of these elements, in the same method. Most of those were relaxed by a learned potential and then loosely by DFT, which in a few left the potential's cell as it was.", "In our tests the cohesive energies of 22 transition metals missed by 0.4 eV per atom on average, and a compound carries its elements' errors in proportion.", "The states at the Fermi level are averaged over about 0.1 eV.", "The formation energy is relative to hcp Sc (ferromagnetic in r²SCAN, unlike the real metal; the moments lower that metal by about 40 meV per Sc atom), fcc Pt, fcc Al and diamond Si.", "Our list of phases has no other structure of this formula, so none was compared."], "values": {"formation_energy_eV_per_atom": -0.98, "energy_above_hull_meV_per_atom": 89, "cohesive_energy_eV_per_atom": 5.47, "band_gap_eV": 0.0, "states_at_fermi_level_per_eV_per_atom": 0.25, "unenhanced_sommerfeld_coefficient_mJ_per_K2_per_mol_of_atoms": 0.58, "density_g_per_cm3": 7.53, "volume_Å3_per_atom": 16.26, "magnetic_order": "none", "formation_energy_with_spin_orbit_eV_per_atom": -0.975, "band_gap_with_spin_orbit_eV": 0.0, "states_at_fermi_level_with_spin_orbit_per_eV_per_atom": 0.25, "dimensions_of_bonding": 3, "is_polar": true, "nearest_neighbours_Å": {"Pt–Si": 2.47, "Pt–Al": 2.53, "Sc–Pt": 2.76}, "neighbours": {"Sc": "3 Pt (1 at 2.76 and 2 at 2.94 Å), 5 Si (2 at 2.86, 1 at 3.10 and 2 at 3.21 Å), 5 Al (2 at 2.91 and 3 at 3.13 Å) and 2 Sc at 3.56 Å [2 more Pt at 3.43 to 3.49 Å]", "Pt": "3 Si (1 at 2.47 and 2 at 2.56 Å), 3 Al (1 at 2.53 and 2 at 2.57 Å) and 3 Sc (1 at 2.76 and 2 at 2.94 Å)", "Al": "3 Pt (1 at 2.53 and 2 at 2.57 Å), 2 Si at 2.58 Å and 5 Sc (2 at 2.91 and 3 at 3.13 Å)", "Si": "3 Pt (1 at 2.47 and 2 at 2.56 Å), 2 Al at 2.58 Å and 5 Sc (2 at 2.86, 1 at 3.10 and 2 at 3.21 Å) [2 more Al at 3.20 Å]"}, "shortest_distances_of_other_pairs_Å": {"Pt–Pt": 3.93}, "lowest_mixture_of_other_formulas": [{"formula": "Sc5Pt4Si6", "space_group": "Immm", "share_of_atoms": 0.5, "formation_energy_eV_per_atom": -1.156, "structure_is_by_analogy": true}, {"formula": "Sc2Pt6Al15", "space_group": "Cmcm", "share_of_atoms": 0.383, "formation_energy_eV_per_atom": -0.96, "structure_is_from": "OQMD"}, {"formula": "Sc3PtSi3", "space_group": "Pnma", "share_of_atoms": 0.117, "formation_energy_eV_per_atom": -1.056, "structure_is_from": "the Materials Project"}], "energy_above_that_mixture_meV_per_atom": 89}, "structure": {"cell": {"a": 4.168, "b": 9.676, "c": 6.453}, "sites": [["Sc", "4a", 0, 0.0778, 0], ["Pt", "4a", 0, 0.2074, 0.4951], ["Al", "4a", 0, 0.3746, 0.1937], ["Si", "4a", 0, 0.3673, 0.7932]], "relaxed_in": "r²SCAN", "before_relaxation": {"source": "a calculated one from the Open Quantum Materials Database", "space_group": "Cmc2_1", "cell": {"a": 4.189, "b": 9.735, "c": 6.473}, "sites": [["Sc", "4a", 0, 0.0782, 0], ["Pt", "4a", 0, 0.2074, 0.4944], ["Al", "4a", 0, 0.3757, 0.1935], ["Si", "4a", 0, 0.3684, 0.7922]]}}, "notes_on_the_results": {"notes": ["No lower state came from starting with parallel spins.", "Its electrons could fill whole bands, but these overlap the next by at least 1.37 eV."]}, "run_times": {"relaxation_and_ground_state": ["The learned potential PET-MAD, first guess at the structure, which DFT may not use (8 atoms): 11 s on 4 vCPUs (Intel Xeon).", "r²SCAN single point, 5 runs (8 atoms): from 6 s (240 k-points, light settings) to 14 s (750 k-points) on 4 vCPUs (AMD EPYC), summing to 52 s.", "r²SCAN relaxation, 2 runs (8 atoms): 7 s (288 k-points, 7 steps) and 7 s (750 k-points, 4 steps) on 16 vCPUs (AMD EPYC).", "r²SCAN single point with band energies (8 atoms, 320 k-points, bands at 286 k-points): 9 s on 16 vCPUs (AMD EPYC).", "r²SCAN single point with density of states (8 atoms, 162 k-points, 1,296-point k-mesh for the density of states): 18 s on 4 vCPUs (AMD EPYC).", "r²SCAN+SOC single point with density of states (8 atoms, 162 k-points, 1,296-point k-mesh for the density of states): 17 s on 16 vCPUs (AMD EPYC).", "Together these used 16 vCPU-minutes."]}}